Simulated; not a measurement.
{"formula": "AuCrTe4", "space_group": "P2/m", "property": "magnetic moments under pressure", "method": {"name": "r²SCAN+rVV10, from cells of slightly less and more volume with the shape and atoms relaxed, at 0 K", "program": "dft", "known_error": "In our tests of r²SCAN on three strongly magnetic metals, the net moment's fall with pressure was within 12% of the measured one in two of them, but three times too small in YFe₂, and in 29 crystals whose d ln m/d ln V was 1 or more, another meta-GGA found no magnetic order in half, and typically differed by a factor of two in the rest."}, "notes": ["The values leave out spin–orbit coupling.", "The remaining notes are on the crystal's structure and ground state.", "r²SCAN+rVV10 can give a metal moments that are too large, or that the real one lacks, and can choose the wrong order."], "caution": "The crystal's structure or ground state is in some doubt; see the notes after the results.", "structure": {"cell": {"a": 5.534, "b": 4.027, "c": 7.456, "beta": 91.05}, "sites": [["Au", "1a", 0, 0, 0], ["Cr", "1f", 0, 0.5, 0.5], ["Te", "2m", 0.2974, 0, 0.3801], ["Te", "2n", 0.2231, 0.5, 0.8299]], "relaxed_in": "r²SCAN+rVV10", "starting_structure": "a calculated one from the Materials Project"}, "values": {"log_moment_slope_with_log_volume": 0.38, "hydrostatic_bulk_modulus_GPa": 34.2}, "ground_state": {"method": "r²SCAN+rVV10", "program": "dft", "energy_above_hull_meV_per_atom": 0, "magnetic_order": "antiferromagnetic"}, "notes_on_the_results": {"notes": ["With 2% less and more volume (steps of 0.02 in ln V), and the shape and atoms relaxed, in the same magnetic order, the pressure changes by +0.72 and −0.65 GPa, which is a bulk modulus of 34.2 GPa. Each 1% of volume changes a by 0.46%, b by 0.09% and c by 0.45%, and the angles too.", "The integral of the spin density's size, which is 0.71 μB per atom, changes by −0.77% when squeezed and by +0.77% when stretched, so d ln m/d ln V is 0.38.", "The remaining notes are on the crystal's structure and ground state.", "The ground state's bands, in r²SCAN+rVV10, touch or overlap only slightly, and that functional can close a real gap.", "Spin–orbit coupling takes the ground state's density of states at the Fermi level from 0.07 to 0.09 per eV per atom."]}, "run_times": {"this_property": ["r²SCAN+rVV10 relaxation in a fixed cell, 9 runs (12 atoms, 294 k-points, spin-polarised): from 34 s (1 step) to 2.1 min (5 steps) on 16 vCPUs (AMD EPYC), summing to 12 min."]}}